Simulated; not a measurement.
{"formula": "Sr2Si2Se5", "space_group": "P2_1/c", "property": "point defect", "of": {"defect": "N on Se's site", "site": ["Se", "4e", 0.0937, 0.0845, 0.9386]}, "method": {"name": "r²SCAN+rVV10 supercell at one k-point, searched from several starting structures in PBEsol, corrected for its size, and set against HSE06's band edges", "program": "VASP 6.6.1, with our DFT code for the band edges and the permittivity, and pydefect 0.10.1 for the correction", "known_error": "Twenty-four acceptors' levels were 0.26 eV from measured ones on average, and mostly too deep, and localised holes were up to 0.8 eV too deep; formation energies were 0.5 eV off for Schottky and Frenkel pairs, nearly all in halides, and a like calculation of neutral oxygen vacancies was 0.8 eV off."}, "notes": ["Charges from +1 to −1 were calculated, in a supercell of 72 atoms whose images lie 12.0 Å apart. There, at one mean-value k-point, away from Γ, VASP relaxed eleven defect structures with PBEsol, and then, with r²SCAN+rVV10, the best at each charge that the defect held. A relaxation stops, often at its first step in the second functional, once it is predicted to gain under 4 meV more in the first or 8 meV in the second, and that gain is counted. One that runs out of steps may have up to 50 meV left. The size correction (after Kumagai and Oba) uses a static permittivity of 10.3 to 12.6 by axis. Of three sites it is on the one that is lowest at a charge of −1, by 1.31 and 1.42 eV in PBEsol. Its other charges were started only there, and on another site its levels may differ. Of the five sites that Se has, only three were calculated.", "N₂ is taken as no richer than at 1000 K and 1 bar, and all else is at 0 K.", "The remaining notes are on the crystal's structure and ground state.", "The gap in r²SCAN+rVV10 is typically 20 to 30% too narrow, by our tests."], "caution": "Some of these results are doubtful; see the notes after them.", "structure": {"cell": {"a": 8.367, "b": 12.18, "c": 12.033, "beta": 130.97}, "sites": [["Sr", "4e", 0.0165, 0.1614, 0.4681], ["Sr", "4e", 0.4546, 0.6987, 0.521], ["Si", "4e", 0.161, 0.0507, 0.1583], ["Si", "4e", 0.49, 0.0174, 0.6911], ["Se", "4e", 0.0735, 0.2001, 0.2193], ["Se", "4e", 0.0937, 0.0845, 0.9386], ["Se", "4e", 0.2602, 0.5557, 0.9646], ["Se", "4e", 0.3311, 0.5086, 0.2872], ["Se", "4e", 0.4732, 0.7055, 0.7935]], "relaxed_in": "r²SCAN+rVV10", "starting_structure": "a guess, made by putting other elements into another crystal's structure, and relaxing or resizing it with learned potentials"}, "values": {"host_band_gap_eV": 2.85, "stable_charges": [0, -1], "further_charges_may_be_stable": true, "transition_levels": [{"charges": "0/-1", "above_valence_band_eV": 0.54, "below_conduction_band_eV": 2.31, "kind": "hole localised at the defect"}], "formation_energy_with_fermi_level_at_valence_band_top_eV": {"+1": 3.28, "0": 2.72, "-1": 3.25}, "formation_energy_with_fermi_level_in_mid_gap_eV": 1.83, "growth_for_these_energies": {"favours_the_defect": "most", "chemical_potentials_from_elements_at_0_K_eV": {"N": -2.35, "Se": -0.86}, "in_equilibrium_with": ["elemental Si", "solid Sr₂SiSe₄ from our own calculations", "solid Si₃N₄ from the Materials Project"]}, "unpaired_electrons": {"0": 1, "-1": 0}, "capture_of_a_carrier": {"charge_before": 0, "captures": "electron", "zero_phonon_line_eV": 2.31, "relaxation_energy_eV": 0.64, "mean_phonon_energy_meV": 22, "huang_rhys_factor": 29.5, "classical_barrier_to_nonradiative_capture_eV": 1.09, "emission_peak_if_radiative_eV": 1.67, "emission_width_at_300_K_eV": 0.44}}, "ground_state": {"method": "r²SCAN+rVV10", "program": "our DFT code", "energy_above_hull_meV_per_atom": 0, "magnetic_order": "none"}, "notes_on_the_results": {"notes": ["Aligned by the mean electrostatic potential, HSE06's valence-band top lies 0.31 eV below r²SCAN+rVV10's, and its conduction-band bottom 0.19 eV above r²SCAN+rVV10's, whose gap is 2.35 eV with the supercell's settings. Unless it is said below, a deep level stays put while those edges move, so its depth changes by that edge's shift.", "At the level (0/−1) the hole is localised on a pair of Se that were 3.74 Å apart. Its energy is taken from the orbital that it empties, in the distorted cell with that orbital filled, since r²SCAN would spread it out, and moves with the valence-band top from r²SCAN to HSE06. It isn't known whether the defect can turn positive, since no starting structure put a second hole into the first one's distortion.", "At a charge of −1, it has 2 Si at 1.71 Å, where Se had 2 Si at 2.31 to 2.35 Å, and lies 0.7 Å off the site. At a charge of 0 the defect has the localised hole. It is shared by two Se, which close from 3.74 to 3.22 Å and hold 36% of its orbital each.", "At a charge of +1 it or the atoms near it can rearrange, but the best such structure that was found misses being stable by 0.56 eV where it comes nearest: it has 2 Si at 1.72 to 1.75 Å and 1 Se at 2.05 Å, where Se had 2 Si at 2.31 to 2.35 Å, and lies 1.4 Å off the site.", "At a charge of 0 the defect can capture an electron from the conduction-band bottom, which frees 2.31 eV. The atoms then move, by 5.1 amu^½ Å in mass-weighted distance, and give 0.64 eV to phonons, so the emission peaks at 1.67 eV. Of that relaxation, 0.12 eV is the correction for the cell's size, mostly for the ions' polarisation beyond it. The motion and its forces are only those within the cell. By the forces that set off that motion, the phonons' mean energy is 22 meV, and so the Huang–Rhys factor is 30. That makes the band 0.28 eV wide at half its height in the cold, and 0.44 eV at 300 K. The two states' parabolas cross 1.1 eV up, which is the classical barrier to capture without light. Any error in HSE06's gap passes into these energies. Stiff modes rule the phonons' mean energy, so the Huang–Rhys factor is a lower bound. The electron is taken from its band's edge, though by this method it first traps itself in this crystal, by perhaps 0.22 eV, which would lower the zero-phonon line by as much. In our tests in GaN, this method's emission peaks were 0.15 to 0.9 eV too low.", "By this method a hole also traps itself in the perfect crystal, by 0.20 eV, so no more than the rest of its depth binds it to the defect.", "Only the nearest neighbours are listed, so longer bonds may be left out. HSE06 often makes so wide a gap too narrow, by a few tenths of an eV or, in the widest, by over 2 eV, so levels may lie further from one edge or both than is given, and one just inside the true gap may be missed. The edges' error also passes into the formation energies of charged states, and of those with a shallow or localised carrier."]}, "run_times": {"this_property": ["Our DFT code, r²SCAN single point (36 atoms, 12 k-points): 27 s on 4 vCPUs (AMD EPYC).", "Our DFT code, r²SCAN single point (36 atoms, 54 k-points): 24 s on 16 vCPUs (AMD EPYC).", "Our DFT code, r²SCAN single point with band energies, 4 runs (36 atoms): from 17 s (12 k-points, bands at 15 k-points) to 50 s (12 k-points, bands at 55 k-points) on 16 vCPUs, summing to 2.3 min.", "Our DFT code, HSE06 single point with band energies (36 atoms, 8 k-points, bands at 6 k-points): 12 min on 32 vCPUs (Intel Xeon).", "Our DFT code, r²SCAN DFPT Γ-point phonons, permittivity and Born charges with their ground state (36 atoms, 24 k-points, further k-points of its own for the field's response): 7.5 min on 16 vCPUs (Intel Xeon).", "pydefect, finite-size charge corrections, 26 runs: 2 to 4 s each on 4 vCPUs, summing to 61 s.", "Its runs, timed or not, include those on the perfect crystal, and any on an element, but not those behind its hull of competing phases."]}}